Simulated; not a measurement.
{"formula": "Tl2AgAsCl6", "space_group": "I4/m", "property": "refractive index and optical absorption", "method": {"name": "r²SCAN+rVV10 by independent particles, moved to HSE06's gap, without excitons, local fields, phonons or spin–orbit coupling", "program": "dft", "known_error": "In our tests on 54 crystals with direct gaps over 1.2 eV, it missed the refractive index measured below the gap by 3% on average, while Abbe numbers were about a quarter too high, and absorption near the edge was often only half the measured."}, "notes": ["The onsets share the error of HSE06's gap. In our tests on 80 compounds of Cu or Ag, HSE06 missed the measured gap by 0.35 eV on average, and was usually too narrow.", "In our tests on five halides of Tl or Pb, HSE06's gap with the coupling was 0.4 to 1.0 eV narrower than the measured one.", "Coordinates of k are in the reciprocal axes of the conventional cell.", "The remaining notes are on the crystal's structure and ground state.", "r²SCAN+rVV10 puts Cu's and Ag's filled d levels too high, so such a compound's gap is typically 1 to 2 eV too narrow, and can close."], "caution": "Some of these results are doubtful; see the notes after them.", "values": {"refractive_index_at_long_wavelengths": 2.29, "electronic_permittivity": 5.26, "refractive_index_at_589_nm": 2.45, "refractive_index_at_589_nm_by_polarisation": {"across c": 2.43, "along c": 2.49}, "birefringence_at_long_wavelengths": 0.045, "birefringence_at_589_nm": 0.059, "abbe_number": null, "onset_of_direct_absorption_at_1_per_μm_eV": 3.33, "onset_above_band_gap_eV": 0.96, "onset_of_direct_absorption_at_10_per_μm_eV": 3.36, "direct_absorption_at_589_nm_per_μm": 0, "efficiency_of_an_ideal_solar_cell_0.5_μm_thick_by_direct_absorption_percent": 1.4}, "structure": {"cell": {"a": 7.07, "c": 10.404}, "sites": [["Tl", "4d", 0, 0.5, 0.25], ["Ag", "2a", 0, 0, 0], ["As", "2b", 0, 0, 0.5], ["Cl", "4e", 0, 0, 0.2594], ["Cl", "8h", 0.2037, 0.3102, 0]], "relaxed_in": "r²SCAN+rVV10", "starting_structure": "a calculated one from the Alexandria database"}, "ground_state": {"method": "r²SCAN+rVV10", "program": "dft", "energy_above_hull_meV_per_atom": 13, "magnetic_order": "none"}, "notes_on_the_results": {"notes": ["Every transition is moved up by 0.69 eV, which makes the least direct gap 3.33 eV, as in HSE06. The band gap in HSE06 is 2.37 eV, and without phonons nothing is absorbed between the two.", "The transition across r²SCAN+rVV10's least direct gap, at a point near k = (0.52, 0.3, 0.45), is allowed: its Kane energy 2|p|²/m is 1.63 eV, as a mean over polarisations (2.2 across c and 0.41 along c).", "Up to 10 eV, the mean ε₂, smoothed by 0.1 eV, has peaks of 5.6 at 3.5 eV, 7.5 at 4.3 eV and 6.4 at 6.7 eV.", "The mean index rises by 0.1526 from 656 to 486 nm, for an Abbe number of 9.5, which doesn't count, since with phonons the crystal would absorb some of that light across its indirect gap.", "Sunlight (AM1.5G) offers 7.9 mA/cm² above the band gap of 2.37 eV, of which a film 500 nm thick on a mirror, with no reflection at its front, absorbs 0.8 by direct transitions. With only the radiative loss of a perfect absorber with that gap, a film's efficiency would be 1.4%. With so indirect a gap a real film also absorbs with a phonon's help, as silicon does, and could be far more efficient.", "The remaining notes are on the crystal's structure and ground state.", "The crystal's relaxation began in space group P-1 with 10 atoms in the primitive cell, and ended within 0.03 Å of the higher symmetry of space group I4/m."]}, "run_times": {"this_property": ["HSE06 single point with band energies, 2 runs (10 atoms, 60 k-points): 28 s (bands at 1 k-point) and 34 s (bands at 9 k-points) on 16 vCPUs (Intel Xeon).", "r²SCAN+rVV10 single point with independent-particle optics (10 atoms, 4×4×4 k-mesh, 99 bands, k·p interpolation between the k-points): 63 s on 4 vCPUs (Intel Xeon).", "r²SCAN+rVV10 single point with independent-particle optics (10 atoms, 4×4×4 k-mesh, 1 k-point for the optics, 21 empty bands): 57 s on 4 vCPUs (Intel Xeon).", "Together these used 25 vCPU-minutes."]}}